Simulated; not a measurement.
{"material": "A free film of polar orthorhombic (Pca2₁) ZrO2 with (011) faces, 4 layers of cations thick, at its crystal's own lattice, bare", "series": ["A free film of polar orthorhombic (Pca2₁) ZrO2 with (011) faces, at its crystal's own lattice, bare. What changes is the thickness.", "A free film of a compound in the phase polar orthorhombic (Pca2₁) with (011) faces, 4 layers of cations thick, at its crystal's own lattice, bare. What changes is the compound.", "A free film of ZrO2 with faces that come from the fluorite cube's {110}, 4 layers of cations thick, at its crystal's own lattice, bare. What changes is the phase and its face.", "A free film of polar orthorhombic (Pca2₁) ZrO2 with (011) faces, 4 layers of cations thick, at its crystal's own lattice. What changes is what cancels the polarisation's bound charge."], "method": "Plane-wave PAW DFT in VASP 6.6.1, with static nuclei and a 600 eV cutoff, on a neutral periodic film of Zr8O16 with 14 Å of vacuum and a dipole correction. It was cut from the crystal's r²SCAN+rVV10 structure (indexed on a cell of 5.273, 5.062 and 5.085 Å at 90.0°, 90.0° and 90.0°), with a face of 5.273 × 7.175 Å at 90.0°. Energies are on a 2×1 k-mesh that is shifted off Γ. Levels are on a 2×2 one with Γ, which can miss a band's edge, and so are HSE06's energies, as differences from r²SCAN+rVV10's. One-shot HSE06 is HSE06's energy and levels on r²SCAN+rVV10's orbitals, without self-consistency. There is no vibrational energy, substrate or electrode. The learned potential PET-MAD, with an electrostatic term of ours, relaxed 474 arrangements of a face on 1 cut between the layers of cations, with the inside held, and then 36 whole films. It also relaxed 5 starts made from the forms that like films take at another thickness or strain, in a smaller cell or in a like compound. With steps from PET-MAD, r²SCAN+rVV10 relaxed 4 structures, and this is the lowest. The others ended +0.00, +0.00 and +2.37 eV from it. One that only DFT keeps may have little or no barrier against leaving its phase. No larger cell was searched, and no other phase unless this film or a like one fell into it. Every atom was free, with no symmetry. The other functionals' values are single points on that structure and on its crystal's. By our own marks, a film keeps its phase if at most a twentieth of its middle layers' bonds break, as few are new, and as vectors they lie within 0.35 Å of the crystal's on average. A bond that moves by over 1.2 Å counts as broken.", "known_errors": ["r²SCAN+rVV10's bare surface energies, as means over Wulff shapes, against 17 measured on oxides, nearly all by calorimetry on powders: 28% off on average (our mark is 25%), and 7 are too large in size; the changes between them are 79% off (mark 50%), and 37 of 49 go the right way. This missed our marks. The measurements disagree too: monoclinic ZrO2 has 3.45 J/m² by its heat of solution (Radha et al., 2009), and 1.93 by that of adsorbing water (Drazin and Castro, 2015).", "r²SCAN+rVV10's shifts of the outer atoms, against 18 from diffraction on TiO2, Al2O3, MgO and ZnO: 64% off on average (our mark is 40%), and 12 are too large in size; 16 of 18 have the right sign. This missed our marks.", "The crystals' ionisation energies in HSE06, one-shot or self-consistent, against 9 from photoemission on oxides and GaN: 7% off on average (our mark is 10%), and 3 are too large in size; the changes between them are 71% off (mark 50%), and 24 of 27 go the right way. This missed our marks.", "A search with twice the effort, from another seed, found a lower form, by over 0.02 J/m², in 0 of 40 bare films that keep their phase. The largest gain was 0.00 J/m², or 0% of their mean surface energy.", "The records give the forms so found, but a film with no such start may have missed as much.", "In PBEsol, Quantum ESPRESSO's energies for each area differ from VASP's by 1.1% on average, in 82 of our bare films.", "On average over the 319 of our bare ZrO2 films that had both, one-shot HSE06 differs from self-consistent HSE06 by 0.2% in the energy for each area, +0.05 eV (+0.6%) in the ionisation energy and +0.12 eV (+2.4%) in the gap."], "doubts": ["Some of these results are doubtful; see the notes after them."], "thickness_at_the_crystal's_density_nm": 0.72, "r²SCAN+rVV10_phase": "Of the 31 bonds that its middle has as cut, it has broken 5, and it has made 3 new. As vectors they lie 0.75 Å from the crystal's. The coordination there is 6.4. So it has left its phase, as it was cut.", "energies": {"about": "The film's energy over that of its crystal, for the area of its two faces, so it's their mean.", "excess_energy_J_per_m2": {"r²SCAN+rVV10": 1.418, "r²SCAN": 1.184, "PBEsol": 1.08, "LDA": 1.301, "one-shot HSE06": 1.071, "HSE06": 1.066, "spread_as_percent_of_the_main_value": 25}, "the_compound's_usual_phase": "monoclinic (P2₁/c)", "the_film's_energy_over_that_phase's_crystal_meV_per_cation": {"r²SCAN+rVV10": 871.9, "r²SCAN": 749.1, "PBEsol": 689.6, "LDA": 807.9, "one-shot HSE06": 694.5, "HSE06": 692.0}, "its_own_crystal's_part_of_that_meV_per_cation": {"r²SCAN+rVV10": 34.8, "r²SCAN": 50.0, "PBEsol": 52.3, "LDA": 40.1, "one-shot HSE06": 62.4, "HSE06": 62.7}}, "r²SCAN+rVV10_stress": {"about": "The film's stress beyond its crystal's, as the mean of its two faces. It's positive where a face would shrink, and x is along the cell's first axis.", "excess_stress_N_per_m": {"xx": -2.11, "yy": 6.47, "xy": -0.01}}, "r²SCAN+rVV10_polarisation": {"the_crystal's_bound_charge_by_formal_charges": "0.91 e on each face of the cell (39 μC/cm²), positive on the bottom"}, "levels_eV": {"the_top's_vacuum_over_the_bottom's": {"r²SCAN+rVV10": 0.0, "r²SCAN": 0.0, "PBEsol": 0.0, "LDA": 0.0, "HSE06": 0.0}, "about_the_edges": "Against the vacuum beside each face. The film's own edges are its last filled and first empty levels, wherever in the film they lie.", "the_film's_own_edges": {"r²SCAN+rVV10": {"top": {"ionisation_energy": 6.31, "electron_affinity": 2.21}, "bottom": {"ionisation_energy": 6.32, "electron_affinity": 2.22}, "gap": 4.1}, "one-shot HSE06": {"top": {"ionisation_energy": 7.07, "electron_affinity": 1.79}, "bottom": {"ionisation_energy": 7.07, "electron_affinity": 1.79}, "gap": 5.28}, "HSE06": {"top": {"ionisation_energy": 7.02, "electron_affinity": 1.83}, "bottom": {"ionisation_energy": 7.02, "electron_affinity": 1.83}, "gap": 5.19}}}, "r²SCAN+rVV10_structure": {"about": "Coordinations are Hoppe's effective ones, with their weighted bond lengths. An anion's charge is Bader's, with its hydrogens'. A face's anions are those down to 1.2 Å under its outer layer of cations.", "space_group_within_0.05_A": "P2_1/m", "its_cut_leaves_two_like_faces": false, "the_crystal": {"coordination": 6.8, "bond_A": 2.148, "bader_charge_e": 2.68, "anions": ["4 O on 3 cations at 2.12 Å, -1.33 e", "4 O on 4 cations at 2.19 Å, -1.35 e"]}, "layers_of_cations_from_the_top": {"coordination": [5.6, 6.4, 6.4, 5.6], "bond_A": [2.116, 2.137, 2.137, 2.116], "bader_charge_e": [2.61, 2.63, 2.63, 2.61]}, "spacings_between_them_A": [1.078, 2.644, 1.079], "their_changes_from_the_crystal's_percent": [-39.9, 47.4, -39.8], "each_face's_anions_and_any_foreign_ones_inside": {"top": ["4 O on 3 cations at 2.15 Å, -1.31 e"], "bottom": ["4 O on 3 cations at 2.15 Å, -1.31 e"]}, "cell_A": [[5.273, 0.0, 0.0], [0.0, 7.175, 0.0], [0.0, 0.0, 19.6]], "fractional_positions": {"O": "0.1873 0.4695 0.6440; 0.1874 0.9696 0.6440; 0.6515 0.4696 0.6413; 0.6515 0.9693 0.6413; 0.1297 0.7196 0.5519; 0.1297 0.2196 0.5519; 0.6511 0.2197 0.5434; 0.6511 0.7196 0.5434; 0.8621 0.9697 0.4567; 0.8622 0.4696 0.4567; 0.3835 0.9698 0.4482; 0.3835 0.4698 0.4482; 0.8620 0.7197 0.3588; 0.8620 0.2197 0.3588; 0.3262 0.2198 0.3560; 0.3263 0.7199 0.3560", "Zr": "0.4052 0.7196 0.6225; 0.4052 0.2196 0.6225; 0.9152 0.4696 0.5675; 0.9153 0.9697 0.5675; 0.5981 0.2198 0.4326; 0.5981 0.7198 0.4326; 0.1082 0.9698 0.3775; 0.1083 0.4698 0.3775"}}, "notes_on_the_results": {"doubts": ["This film has left the phase that it was cut from, so its values are those of what it became, and its energy for each area isn't that phase's surface energy. "]}, "run_times": ["a crystal's r²SCAN+rVV10 relaxation in VASP, with steps from PET-MAD, 10 runs (12 to 24 atoms): 274 to 1,537 s each on 16 vCPUs (AMD EPYC, Intel Xeon).", "a search of the faces with the learned potential PET-MAD, 2 runs (24 atoms): 180 to 379 s each on 16 vCPUs (AMD EPYC).", "a film's r²SCAN+rVV10 relaxation in VASP, with steps from PET-MAD, 6 runs (24 atoms): 360 to 2,162 s each on 8 vCPUs (AMD EPYC, Intel Xeon).", "relaxations with the learned potential PET-MAD (24 atoms): 44 s on 8 vCPUs (AMD EPYC).", "a film's single points in VASP, in r²SCAN+rVV10, r²SCAN, PBEsol and the LDA, with Bader's charges by critic2 (24 atoms): 341 s on 8 vCPUs (AMD EPYC).", "a film's one-shot HSE06 single point in VASP, after one in r²SCAN+rVV10 (24 atoms): 180 s on 16 vCPUs (AMD EPYC).", "a film's HSE06 single point in VASP, after one in r²SCAN+rVV10 (24 atoms): 1,312 s on 16 vCPUs (AMD EPYC).", "a crystal's single points in VASP, in r²SCAN+rVV10, r²SCAN, PBEsol and the LDA, with Bader's charges by critic2 (12 atoms): 174 s on 8 vCPUs (AMD EPYC).", "a crystal's one-shot HSE06 single point in VASP, after one in r²SCAN+rVV10, 3 runs (12 atoms): 171 to 197 s each on 8 vCPUs (AMD EPYC).", "a crystal's HSE06 single point in VASP, after one in r²SCAN+rVV10, 3 runs (12 atoms): 850 to 1,197 s each on 32 vCPUs (AMD EPYC).", "a crystal's single points in VASP, in r²SCAN+rVV10, r²SCAN, PBEsol and the LDA, with Bader's charges by critic2, 2 runs (12 atoms): 179 to 240 s each on 16 vCPUs (AMD EPYC).", "a crystal's r²SCAN+rVV10 relaxation in VASP, with steps from PET-MAD, 2 runs (12 atoms): 330 to 446 s each on 8 vCPUs (Intel Xeon)."]}